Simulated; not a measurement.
{"formula": "GaTe0.25S0.75", "space_group": "P6_3/mmc", "property": "random alloy", "of": {"alloy": "GaTe1-xSx", "x": 0.75}, "method": {"name": "r²SCAN+rVV10 on a special quasirandom cell of 88 atoms, at 0 K and without the entropy of mixing; the gap is HSE06's without spin–orbit coupling, self-consistent on one k-point, plus what a dense mesh adds in the end members, and with degenerate band edges averaged", "program": "The DFT code, and icet 4.0 for the arrangement", "known_error": "In our tests on 150 semiconductors to which it gave 1 to 4 eV, HSE06 missed the measured gap by 0.3 eV on average, and was up to about 1 eV too narrow in ionic ones; in 15 alloys, mostly of tetrahedral semiconductors, its bowing was 0.2 eV off on average."}, "notes": ["The distances are means over each shared site's 3 nearest atoms."], "caution": "Some of these results are doubtful; see the notes after them.", "structure": {"cell": {"a": 3.696, "c": 16.327}, "sites": [["Ga", "4f", "1/3", "2/3", 0.1755], [{"Te": 0.25, "S": 0.75}, "4f", "1/3", "2/3", 0.6068]], "relaxed_in": "r²SCAN+rVV10", "starting_structure": "one between the relaxed GaTe and GaS, both begun in the structure of GaTe, which is a calculated one from the Materials Project"}, "values": {"band_gap_eV": 2.13, "band_gap_with_spin_orbit_eV": 2.1, "gap_type": "indirect", "valence_top_at": "Γ", "conduction_bottom_at": "M", "least_direct_gap_eV": 2.24, "gaps_to_the_conduction_edge_at_other_points_eV": {"K": 2.29}, "bowing_at_this_x_eV": -0.86, "end_members_gaps_in_this_structure_eV": {"GaTe": 0.89, "GaS": 2.33}, "mixing_energy_meV_per_atom": 28.4, "interaction_parameter_eV_per_shared_site": 0.303, "formation_energy_eV_per_atom": -0.655, "density_g_per_cm3": 4.32, "volume_Å3_per_atom": 24.14, "volume_above_vegards_law_percent": 2.3, "mean_nearest_neighbour_distances_Å": {"Ga–Te": 2.62, "Ga–S": 2.35}}, "ground_state": {"method": "r²SCAN+rVV10", "program": "dft", "energy_above_hull_meV_per_atom": 28}, "notes_on_the_results": {"notes": ["The gap lies 0.2 eV above the line between the end members', and may be too wide by about as much, since so small a cell lacks the larger clusters that would narrow it. The bowing is in the same doubt.", "The gap with spin–orbit coupling is HSE06's, less the 0.03 eV that the coupling takes from r²SCAN+rVV10's gap in this cell.", "The structure is the supercell's average, in GaTe's symmetry, and the atoms lie up to 0.33 Å from its sites. A learned potential took the relaxation's first steps, and DFT finished it.", "The formation energy is relative to α-Ga, orthorhombic S₈ and trigonal Te."]}, "run_times": {"this_property": ["r²SCAN+rVV10 single point, 2 runs (8 atoms, 72 k-points): 8 s and 11 s (spin-polarised) on 4 vCPUs (AMD EPYC).", "r²SCAN+rVV10 relaxation (8 atoms, 98 k-points, 7 steps): 13 s on 4 vCPUs (AMD EPYC).", "r²SCAN+rVV10 relaxation (8 atoms, 243 k-points, 5 steps): 6 s on 16 vCPUs (AMD EPYC).", "r²SCAN+rVV10 single point with band energies (8 atoms, 128 k-points, bands at 79 k-points): 7 s on 16 vCPUs (AMD EPYC).", "r²SCAN+rVV10 single point with band energies, 2 runs (8 atoms, 128 k-points): 10 s (bands at 10 k-points) and 12 s (bands at 18 k-points) on 4 vCPUs (AMD EPYC).", "r²SCAN+rVV10+SOC single point with band energies (8 atoms, 72 k-points, bands at 9 k-points): 7 s on 16 vCPUs (AMD EPYC).", "The learned potential PET-MAD, first guess at the structure, which DFT may not use (8 atoms): 18 s on 4 vCPUs (Intel Xeon).", "r²SCAN+rVV10 single point, 3 runs (8 atoms): from 13 s to 17 s (both of those: 88 k-points) on 4 vCPUs, summing to 47 s.", "r²SCAN+rVV10 relaxation (8 atoms, 98 k-points, 7 steps): 22 s on 4 vCPUs (Intel Xeon).", "r²SCAN+rVV10 relaxation, 2 runs: 8 s (8 atoms, 363 k-points, 4 steps) and 2.8 min (88 atoms, 2×2×2 k-mesh, 6 steps) on 16 vCPUs (Intel Xeon).", "r²SCAN+rVV10 single point with band energies, 4 runs (8 atoms): from 6 s (11 k-points, bands at 3 k-points) to 12 s (98 k-points, bands at 53 k-points) on 4 vCPUs, summing to 37 s.", "r²SCAN+rVV10 single point with band energies (88 atoms, 1 k-point, bands at 5 k-points): 30 s on 16 vCPUs (Intel Xeon).", "The learned potential PET-MAD, relaxations of the shaken end members, with the choice of their supercell (88 atoms): 27 s on 4 vCPUs (Intel Xeon).", "HSE06 single point with band energies, 4 runs (8 atoms, bands at 3 k-points): from 13 s (11 k-points) to 44 s (98 k-points) on 16 vCPUs, summing to 1.8 min.", "icet and the learned potential PET-MAD, search for a special quasirandom structure, and its relaxation to start DFT from (88 atoms): 49 s on 4 vCPUs (Intel Xeon).", "r²SCAN+rVV10+SOC single point with band energies, 2 runs (8 atoms, 11 k-points, bands at 3 k-points): 14 to 19 s each on 4 vCPUs.", "r²SCAN+rVV10+SOC single point with band energies (88 atoms, 1 k-point, bands at 2 k-points): 88 s on 16 vCPUs (Intel Xeon).", "HSE06 single point with unfolded bands (88 atoms, 1 k-point, bands at 3 k-points): 58 min on 16 vCPUs (Intel Xeon).", "Together these used 18 vCPU-hours.", "Of these, the runs added for a random alloy's supercell (methods run: r²SCAN+rVV10, a learned potential, HSE06, r²SCAN+rVV10+SOC) used 18 vCPU-hours.", "A calculation may also rest on runs that weren't added for it.", "Its runs, timed or not, include those on its pure end members."]}}